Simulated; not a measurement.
{"step": "AlH3(N(CH3)3)* → AlH2(N(CH3)3)* + H*", "covered_by": "Sc*, 12 in the cell, or 10.3 a nm²", "face": "Al₃Sc(111)", "about": "Part of a network of reactions for the thermal atomic layer deposition of Al3Sc on itself. The slab was cut from the crystal at rev-vdW-DF2's lattice (a = 4.094 Å), and is 7.3 Å thick, with its lowest 50% of atoms held and Al and Sc outermost. In rev-vdW-DF2 it had the lowest surface energy of 9 endings of 5 low-index faces that aren't polar, each in its smallest cell, at chemical potentials midway between those of the film's equilibria with its two neighbouring solids. In rev-vdW-DF2's tests of this slab with Cl, CO and an adatom, a finer k-mesh than the energies' moved an energy of adsorption by up to 0.03 eV (2.3%), a wider cell (where the site was the same) by 0.04 eV (2.8%), and more held layers by 0.11 eV (7.6%), where the percentages are of those energies' mean size.", "method": "Plane-wave PAW DFT in our DFT code. rev-vdW-DF2 made the structures and vibrations, from starts that learned potentials proposed, and r²SCAN+rVV10, optB88-vdW and RPBE are single points on those structures. optB88-vdW is close kin to rev-vdW-DF2, so their agreement shows little. RPBE has no dispersion, so it binds large fragments too weakly, to the slab and to each other. A star marks what is adsorbed. Energies are electronic, with no zero-point energy unless they say so. PET-MAD ran with D3 dispersion. The slab is Al48Sc16, with its lowest 32 atoms held, in a cell of 1.16 nm² by 27.5 Å, with a dipole correction. Its k-mesh is 2×2 shifted for structures and 3×3 shifted for energies, which are extrapolated from a Gaussian smearing of 0.2 eV. Each energy had a search for lower electronic states. rev-vdW-DF2's also tested for a magnet, and the other methods have spin only where it found one. But r²SCAN+rVV10, which favours magnets, was tried with spin on this layer in any case. In a bond or a structure the slab's atoms are marked (s) and the layer's (l), and z is from the slab's highest atom under the layer alone. Atoms count as bonded within 1.22 times the sum of their covalent radii plus 0.1 Å, and hollows of different stacking aren't told apart. Wavenumbers are with the slab held still, so by the reduced mass the stretch of a bond to one of its atoms is too low, by up to about half where that atom is much the lighter. The layer is held still too, so the stretch of a heavy atom's bond to one of its light atoms can be several times too low. The layer serves as the surface. Its atoms stay near their places in the lowest arrangement found in which all touch the slab, and none of the slab's moves by over about 1.8 Å. Each energy is taken against that layer alone. Whatever the equation names is added to the whole layer. Whether such a layer would form, or last at a process's temperature, isn't tested here. Each reactant and product is at its lowest found, in a cell of its own with the whole layer.", "the_layer_alone_in_rev-vdW-DF2": {"copies_by_their_bonds": {"Sc to 3 Al": 8, "Sc to 1 Sc": 4}, "contacts_of_bonding_length_between_copies": {"Sc–Sc": 36}}, "search": "The learned potential PET-MAD began 18 scans and 40 guesses with the bonds half made, and refined the lowest. DFT tried 3 of its lowest paths, and a lower one may exist. Moves between sites are taken to be faster than the step.", "known_errors": ["Against 15 barriers of small molecules on Ru, Rh, Ir and NiAl, derived from measurements (three are those of functionals that match molecular beams, one of them RPBE), the mean absolute error was 0.41 eV (46% of the mean size) in rev-vdW-DF2, 0.50 (55%) in r²SCAN+rVV10, 0.35 (39%) in optB88-vdW and 0.16 (18%) in RPBE. On average rev-vdW-DF2 put the 7 from the gas 0.56 eV (77%) too low, the 5 splittings on the surface 0.29 eV (31%) too low and the 3 recombinations 0.28 eV (22%) too high. In rev-vdW-DF2, 29 differences between them of over 0.2 eV (0.87 on average) were 58% off, and 86% had the right sign. So rev-vdW-DF2 missed our pass mark (0.2 eV and 25%, with differences under 50% off and 85% right in sign). RPBE met it. Trends between faces are barely tested. No measured case had a halogen, a precursor or a large ligand, or was on Mo or a silicide.", "In all 26 whole reactions that were checked against tabulated enthalpies (of metal halides, carbonyls and RuO₄), all four methods put the way from the gaseous precursor to the film too far uphill, by a mean 1.6 to 1.9 eV a molecule (47% to 57% of the mean size). Their spread doesn't show this error, and how it's shared among the steps is unknown.", "That check is of clean faces. Among spectators only two values were checked, water's binding among O on Ru and CO's barrier to burning among O on Rh (with 0.44 of a layer, against the measured 0.5), and the mean absolute error was 0.18 eV (20% of the mean size) in rev-vdW-DF2, 0.33 (37%) in r²SCAN+rVV10, 0.18 (21%) in optB88-vdW and 0.27 (30%) in RPBE. These are too few for a pass.", "A lower arrangement may exist. A fragment that is no step's reactant has seldom had such a start.", "Of 161 random states and tops on covered faces, a search twice as long from another seed found one lower by over 0.1 eV for 29 (18%), by 1.12 eV at most, and only a higher one for 25. It found one for 1 of the 2 that had none.", "In 14 random cases with no spin in the narrower cells, VASP's r²SCAN+rVV10 gave the saddles' heights over their two ends within 0.008 eV of this program's on average (1.0% of their mean size), and 0.04 eV at worst."], "outcome": "The top is a saddle that was converged on DFT's forces, with a negative curvature along its mode. DFT relaxations from its two sides gave the structures before and after it. Those could stop at 0.05 eV/Å, so either may be a shelf and no true minimum.", "top_above_the_reactants_eV": {"covered": {"rev-vdW-DF2": 0.1, "r²SCAN+rVV10": 0.1, "optB88-vdW": 0.1, "RPBE": 0.1, "range": "0.00 eV, of values near zero (0.00 eV without RPBE)"}}, "top_above_the_free_molecule_eV": {"covered": {"rev-vdW-DF2": -2.63, "r²SCAN+rVV10": -2.83, "optB88-vdW": -2.62, "RPBE": -1.78, "range": "1.05 eV, 43% of their mean size (0.21 eV without RPBE)", "signs": "agree"}}, "rates": {"about": "By transition-state theory, at kT/h over the highest in free energy of the top and the two sides, with no tunnelling, diffusion or count of equivalent paths. Where two fragments meet, a constant is per site, and is to be multiplied by both coverages. The adsorbate's atoms vibrate harmonically on a rigid slab, with imaginary modes and those under 50 cm⁻¹ raised to that, which understates the entropy of what is loosely bound. They leave out the layer's own vibrations and the entropy of its arrangements. The products apart have no energy here, so no rise to them is counted.", "°C": [200, 300, 400], "forward": {"rev-vdW-DF2_zero_point_change_to_the_top_eV": -0.04, "rev-vdW-DF2_prefactor_over_the_top_at_300_°C_per_s": "6.6e+12", "log10_rate_constant_per_s": {"rev-vdW-DF2": [12.1, 12.3, 12.4], "r²SCAN+rVV10": [12.2, 12.3, 12.4], "optB88-vdW": [12.1, 12.3, 12.4], "RPBE": [12.1, 12.3, 12.4], "range": [0.1, 0.0, 0.0], "range_without_RPBE": [0.1, 0.0, 0.0]}}, "from_the_gas": {"about": "Of an ideal gas that is trapped at every collision, and then either leaves or takes this step, on 15 sites a nm².", "collisions_per_site_and_s_at_10_Pa": [8600.0, 7800.0, 7200.0], "log10_chance_per_collision": {"rev-vdW-DF2": [0.0, 0.0, 0.0], "r²SCAN+rVV10": [0.0, 0.0, 0.0], "optB88-vdW": [0.0, 0.0, 0.0], "RPBE": [0.0, 0.0, 0.0], "range": [0.0, 0.0, 0.0], "range_without_RPBE": [0.0, 0.0, 0.0]}}}, "in_rev-vdW-DF2": {"apart": {"AlH3(N(CH3)3)*": "Al to 4 Sc; H to 1 Sc; H to 3 Sc; H to 2 Sc", "H*": "H to 3 Sc"}, "along_the_path": {"before": {"eV_against_the_top_on_the_structures_mesh": 0.0, "parting_Al1–H17_Å": 1.96, "bonded": "Al to 4 Sc; H to 3 Sc; H to 1 Sc; H to 2 Sc"}, "top": {"eV_against_the_top_on_the_structures_mesh": 0.0, "parting_Al1–H17_Å": 2.04, "bonded": "Al to 4 Sc; H to 3 Sc; H to 1 Sc; H to 2 Sc"}, "after": {"eV_against_the_top_on_the_structures_mesh": -0.4, "parting_Al1–H17_Å": 3.33, "bonded": "Al to 4 Sc; H to 3 Sc (×2); H to 1 Sc"}}, "at_the_top": {"bonds_to_the_slab_Å": {"Al1–Sc(l)": [2.72, 2.99, 3.04, 3.05], "H15–Sc(l)": [1.94, 1.99, 2.0], "H16–Sc(l)": [2.07], "H17–Sc(l)": [2.07, 2.11]}, "own_bonds_Å": {"Al1–N6": 2.12, "C2–N6": 1.48, "N6–C7": 1.48, "N6–C11": 1.48, "Al1–H15": 1.92, "Al1–H16": 1.72}, "bader_charge_e": -1.7, "bader_charges_e": {"Al1": 0.94, "C2": 0.27, "N6": -1.12, "C7": 0.29, "C11": 0.29}, "work_function_eV": {"the_layer_alone": 3.72, "with_it": 2.58}, "wavenumbers_cm-1": "8 50 66 77 120 139 161 225 249 256 287 291 301 340 410 419 472 768 801 897 984 988 1033 1053 1059 1078 1082 1129 1203 1229 1234 1308 1357 1375 1389 1422 1425 1432 1437 1449 1452 1465 2899 2915 2919 2963 2986 3002 3008 3034 3046", "structure_Å": "Al1 0.00 0.00 4.55; C2 1.42 1.78 6.42; H3 1.72 2.11 7.43; H4 0.74 2.53 5.98; H5 2.33 1.69 5.81; N6 0.73 0.47 6.49; C7 1.67 -0.56 6.97; H8 2.51 -0.64 6.28; H9 2.04 -0.30 7.98; H10 1.15 -1.53 7.01; C11 -0.45 0.57 7.38; H12 -0.97 -0.40 7.40; H13 -0.13 0.83 8.41; H14 -1.13 1.33 7.00; H15 -0.16 -0.86 2.85; H16 -0.14 -1.66 4.99; H17 1.95 0.17 3.98; Sc(l) 1.75 -0.99 2.27; Sc(l) -1.25 0.69 2.23; Sc(l) -1.04 -2.53 3.34; Sc(l) 1.70 2.05 3.05"}}, "notes": ["On the clean face's lowest proposed path DFT found no saddle, as it only falls towards the products, so there is no top to compare."], "doubts": ["Some of these results are doubtful; see the notes after them."], "notes_on_the_results": {"doubts": ["AlH3(N(CH3)3)* has a moment in r²SCAN+rVV10 that differs from rev-vdW-DF2's by over 2 μB, so that energy may include the slab's own magnetism.", "On PET-MAD 83 of 112 starts of AlH3(N(CH3)3)* broke up, so it may split as it lands. Its state is only the lowest that stayed whole.", "H* has a moment in r²SCAN+rVV10 that differs from rev-vdW-DF2's by over 2 μB, so that energy may include the slab's own magnetism.", "H* had the program's warning on its electronic state: density in vacuum.", "On a rigid slab the saddle has no imaginary mode, so its lowest one is left out of the rates.", "The top has a moment in r²SCAN+rVV10 that differs from rev-vdW-DF2's by over 2 μB, so that energy may include the slab's own magnetism.", "The layer alone has a moment in r²SCAN+rVV10 that differs from rev-vdW-DF2's by over 2 μB, so that energy may include the slab's own magnetism."]}, "run_times": ["a search for a fragment's layers with the learned potential PET-MAD (84 atoms): 1,214 s on 16 vCPUs (AMD EPYC).", "anneals by molecular dynamics, and relaxations with a learned potential, and not DFT (76 atoms): 94 s on one shared H100.", "relaxations with a learned potential, and not DFT (76 atoms): 1 s on one shared H100.", "rev-vdW-DF2 relaxation of a slab in our DFT code, 5 runs (76 atoms): 91 to 203 s each on 16 vCPUs (AMD EPYC, Intel Xeon).", "rev-vdW-DF2 single point on a slab in our DFT code, with a search for lower electronic states, 4 runs (76 to 93 atoms): 24 to 715 s each on 16 vCPUs (AMD EPYC, Intel Xeon).", "a search for a fragment's poses with the learned potential PET-MAD (93 atoms): 1,665 s on 16 vCPUs (AMD EPYC).", "a search for a step's saddles with the learned potential PET-MAD (93 atoms): 1,508 s on 16 vCPUs (AMD EPYC).", "rev-vdW-DF2 search for a saddle and its ends in our DFT code, with the learned potential PET-MAD choosing the steps (93 atoms): 2,599 s on 16 vCPUs (Intel Xeon).", "r²SCAN+rVV10 single point on a slab in our DFT code, with a search for lower electronic states, 4 runs (76 to 93 atoms): 147 to 2,993 s each on 16 vCPUs (AMD EPYC, Intel Xeon).", "optB88-vdW single point on a slab in our DFT code, with a search for lower electronic states, 2 runs (76 to 93 atoms): 48 to 63 s each on 16 vCPUs (AMD EPYC, Intel Xeon).", "RPBE single point on a slab in our DFT code, with a search for lower electronic states, 2 runs (76 to 93 atoms): 55 to 67 s each on 16 vCPUs (AMD EPYC, Intel Xeon).", "rev-vdW-DF2 force constants of an adsorbate by finite differences in our DFT code, 3 runs (93 atoms): 559 to 791 s each on 16 vCPUs (AMD EPYC)."]}